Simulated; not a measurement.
{"formula": "Cu3VS4", "space_group": "P-43m", "property": "relaxed structure and ground state", "method": {"name": "BEEF-vdW", "program": "VASP 6.6.1", "in_general": "The crystal is relaxed with density functional theory in VASP, a plane-wave PAW code, using BEEF-vdW, a nonlocal van der Waals functional that was trained on molecules, solids and surfaces, with spin. DFT starts from a learned potential's guess (PET-MAD or PET-OMat) where that lies near the starting structure, and from the starting structure too where the guess goes far. A few collinear magnetic orders are tried wherever a moment survives, and the relaxation keeps the starting symmetry unless such an order lowers it. All this is at 0 K, for perfectly ordered crystals, without zero-point energy, spin–orbit coupling or a Hubbard U. VASP gives the energies, forces and stresses, and our own optimiser moves the atoms and the cell, with the stress corrected for the finite cutoff."}, "values": {"volume_Å3_per_atom": 20.46, "density_g_per_cm3": 3.75, "formation_energy_eV_per_atom": -0.598, "band_gap_eV": 1.02, "least_direct_gap_eV": 1.3, "magnetic_order": "none"}, "structure": {"cell": {"a": 5.47}, "sites": [["Cu", "3c", 0, 0.5, 0.5], ["V", "1b", 0.5, 0.5, 0.5], ["S", "4e", 0.2652, 0.2652, 0.2652]], "relaxed_in": "BEEF-vdW", "starting_structure": "a measured one from the Crystallography Open Database", "before_relaxation": {"space_group": "P-43m", "cell": {"a": 5.391}, "sites": [["Cu", "3c", 0, 0.5, 0.5], ["V", "1b", 0.5, 0.5, 0.5], ["S", "4e", 0.2628, 0.2628, 0.2628]]}}, "measured": ["Measured at an unlisted temperature: a = 5.391 Å (Trojer, American Mineralogist 51, 890, 1966; COD 9000142). The relaxed volume is 4.5% larger. In the measured cell, the relaxed fractional coordinates put every atom within 0.03 Å of its measured place."], "notes_on_the_results": {"notes": ["Relaxed Cu₃VS₄: space group P-43m, 8 atoms in the primitive cell, 20.46 Å³ per atom, 3.75 g/cm³", "Neighbours: Cu has 4 S at 2.32 Å and 2 V at 2.73 Å [CuS₄ tetrahedron, angles 103 to 113°]. V has 4 S at 2.22 Å and 6 Cu at 2.73 Å [VS₄ tetrahedron]. S has 1 V at 2.22 Å and 3 Cu at 2.32 Å. The shortest Cu–Cu distance is 3.87 Å.", "Formation energy: −0.598 eV per atom, from fcc Cu (space group Fm-3m), bcc V (space group Im-3m) and orthorhombic S₈ (space group Fddd).", "Magnetism: no moments survive from a start with parallel spins.", "Band gap (BEEF-vdW): 1.02 eV, indirect, from R to X. The least direct gap is 1.30 eV, at a point near k = (0.5, 0.5, 0.13). Here k is in the reciprocal axes of the conventional cell."]}, "run_times": {"this_calculation": ["VASP, BEEF-vdW single point, 2 runs (8 atoms): 33 s (32 k-points, spin-polarised, light settings) and 33 s (128 k-points) on 16 vCPUs.", "The learned potential PET-OMat, finite-difference Hessian to precondition DFT's relaxation (8 atoms): 12 s on 4 vCPUs (AMD EPYC).", "VASP, BEEF-vdW relaxation (8 atoms, 32 k-points, 3 steps): 63 s on 16 vCPUs (AMD EPYC).", "VASP, BEEF-vdW single point with band energies (8 atoms, 54 k-points, bands at 70 k-points): 55 s on 16 vCPUs (AMD EPYC).", "Together these used 50 vCPU-minutes."]}}